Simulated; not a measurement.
{"formula": "Hf2Ti3Sb2", "space_group": "C2/m", "property": "altermagnetism and spin splitting", "method": {"name": "r²SCAN", "program": "dft", "known_error": "Its classing of a given order agreed with a second analysis for all 137 antiferromagnets in our tests, so it is as sure as the calculated order and structure."}, "notes": ["The values leave out spin–orbit coupling.", "The remaining notes are on the crystal's structure and ground state.", "r²SCAN can give a metal moments that are too large, or that the real one lacks, and can choose the wrong order."], "values": {"is_altermagnet": false, "largest_spin_moment_within_a_sphere_μB": 0.89}, "structure": {"cell": {"a": 10.564, "b": 3.857, "c": 7.344, "beta": 108.27}, "sites": [["Hf", "4i", 0.4022, 0, 0.2573], ["Ti", "2a", 0, 0, 0], ["Ti", "4i", 0.1241, 0, 0.4413], ["Sb", "4i", 0.3209, 0, 0.807]], "relaxed_in": "r²SCAN", "starting_structure": "a calculated one from the Alexandria database"}, "ground_state": {"method": "r²SCAN", "program": "dft", "energy_above_hull_meV_per_atom": 68, "magnetic_order": "antiferromagnetic"}, "notes_on_the_results": {"notes": ["In the calculated order, spins are opposed in all of the Ti2–Ti2 pairs at 3.01 Å and in all of the Ti1–Ti2 pairs at 3.09 Å. An element's sites are numbered as they come in the structure. The real crystal's pattern can be another.", "It isn't an altermagnet, since a translation takes one spin's atoms to the other's, which makes the two spins' bands the same at every k-point. None of the orders that were searched is one."]}}